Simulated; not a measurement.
{"formula": "Cd3MnSe4", "space_group": "P-43m", "property": "refractive index and optical absorption", "method": {"name": "r²SCAN+rVV10 by independent particles, moved to HSE06's gap, without excitons, local fields, phonons or spin–orbit coupling", "program": "dft", "known_error": "We have no test on magnets, and in our tests on 54 other crystals with direct gaps over 1.2 eV, it missed the refractive index measured below the gap by 3% on average."}, "notes": ["In a magnet one shift for all transitions is crude, and those within an ion's own shell, which colour many such crystals, are missing. Its magnetic order, with its orbitals, has less symmetry than the given structure, and so adds to any difference between polarisations. Domains, or warmth, would average that part out.", "The onsets share the error of HSE06's gap. In our tests on eight chalcogenides of divalent manganese, HSE06 missed the measured gap by 0.3 eV on average, and was about 1 eV too narrow in the one oxide.", "The remaining notes are on the crystal's structure and ground state.", "Without a U, the gap in r²SCAN+rVV10 of a compound with moments on an open d shell can be several times too narrow.", "r²SCAN+rVV10 can choose the wrong magnetic order, or give one to a crystal that really has none."], "caution": "Some of these results are doubtful; see the notes after them.", "structure": {"cell": {"a": 6.036}, "sites": [["Cd", "3c", 0, 0.5, 0.5], ["Mn", "1a", 0, 0, 0], ["Se", "4e", 0.2424, 0.2424, 0.2424]], "relaxed_in": "r²SCAN+rVV10", "starting_structure": "a calculated one, made by putting other elements into a structure from the Materials Project or the Crystallography Open Database and relaxing it with the learned potential PET-OMat"}, "values": {"refractive_index_at_long_wavelengths": 2.44, "electronic_permittivity": 5.95, "refractive_index_at_589_nm": 2.72, "abbe_number": null, "onset_of_direct_absorption_at_1_per_μm_eV": 1.89, "onset_above_band_gap_eV": 0.04, "onset_of_direct_absorption_at_10_per_μm_eV": 3.22, "direct_absorption_at_589_nm_per_μm": 3.7, "efficiency_of_an_ideal_solar_cell_0.5_μm_thick_by_direct_absorption_percent": 24.3}, "ground_state": {"method": "r²SCAN+rVV10", "program": "dft", "energy_above_hull_meV_per_atom": 12, "magnetic_order": "antiferromagnetic"}, "notes_on_the_results": {"notes": ["Every transition is moved up by 0.62 eV, which makes the least direct gap 1.85 eV, as in HSE06. That is also its band gap.", "The transition across r²SCAN+rVV10's least direct gap is allowed: its Kane energy 2|p|²/m is 4.42 eV, as a mean over polarisations. That is summed over the 2 transitions within about 0.03 eV of the lowest. Another strong transition lies only 0.12 eV higher, and isn't counted.", "Some polarisation reaches 1 per μm at 1.87 eV, and at 1.99 eV all of them do, a spread of 0.12 eV.", "Up to 9 eV, the mean ε₂, smoothed by 0.1 eV, has peaks of 7.2 at 5.2 eV, 7.6 at 6.5 eV and 7.3 at 7.7 eV.", "Light of 589 nm lies above the direct gap, so the index there is the real part of a complex one, which we haven't tested and which can change fast with the wavelength. The mean index doesn't rise from 656 nm to 486, where it is 2.72 and 2.70, so it has no Abbe number.", "Sunlight (AM1.5G) offers 18.2 mA/cm² above the band gap of 1.85 eV, of which a film 500 nm thick on a mirror, with no reflection at its front, absorbs 17.0. With only the radiative loss of a perfect absorber with that gap, a film's efficiency would be 24.3%.", "The order of its spins splits polarisations that the given structure makes alike, so the spread of the onsets is unsure, and the birefringence may owe something to that order."]}, "run_times": {"this_property": ["HSE06 single point with band energies (16 atoms, 16 k-points, bands at 3 k-points, spin-polarised): 68 s on 16 vCPUs (Intel Xeon).", "r²SCAN+rVV10 single point with independent-particle optics (16 atoms, 128 k-points, 228 bands, k·p interpolation between the k-points, spin-polarised): 57 s on 16 vCPUs (AMD EPYC).", "r²SCAN+rVV10 single point with independent-particle optics (16 atoms, 128 k-points, 1 k-point for the optics, 35 empty bands, spin-polarised): 47 s on 16 vCPUs (Intel Xeon).", "Together these used 46 vCPU-minutes."]}}